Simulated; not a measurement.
{"formula": "Na2ThGeSe4", "space_group": "P2/m", "property": "effective masses", "method": {"name": "r²SCAN+rVV10 without spin–orbit coupling or phonons, as the bare bands' conductivity masses, averaged over each edge's carriers at 300 K", "program": "The DFT code and BoltzTraP2 26.3.1", "known_error": "We have no test on the bands of thorium, whose masses depend strongly on the functional."}, "notes": ["A carrier's mass is the harmonic mean over directions.", "The distance to the next band is the least at one k-point, among the states within 0.1 eV of the edge.", "In reality an actinide's 5f bands are much changed by spin–orbit coupling and by correlation, which are left out, so the figures for any edge that is made of them are only a rough guide.", "Coordinates of k are in the reciprocal axes of the conventional cell.", "The remaining notes are on the crystal's structure and ground state.", "The gap in r²SCAN+rVV10 is typically 20 to 30% too narrow, by our tests."], "values": {"electron_mass_mₑ": 0.94, "electron_masses_by_direction_mₑ": {"at 2° from [101]": 0.64, "along b": 0.68, "at 2° from [10−1]": 7.1}, "electron_density_of_states_mass_mₑ": 1.3, "effective_density_of_conduction_states_at_300_K_per_cm3": 3.9e+19, "conduction_bottom_at": "Γ", "distance_to_the_next_conduction_band_eV": 0.31, "hole_mass_mₑ": 0.57, "hole_masses_by_direction_mₑ": {"at 6° from a": 0.27, "along b": 1.2, "at 6° from the normal to the ab plane": 1.4}, "hole_density_of_states_mass_mₑ": 0.87, "effective_density_of_valence_states_at_300_K_per_cm3": 2e+19, "valence_top_at": "zone-boundary point k = (0, 0.5, 0)", "distance_to_the_next_valence_band_eV": 0.79}, "structure": {"cell": {"a": 7.205, "b": 4.203, "c": 7.196, "beta": 109.15}, "sites": [["Na", "1a", 0, 0, 0], ["Na", "1e", 0.5, 0.5, 0], ["Th", "1f", 0, 0.5, 0.5], ["Ge", "1g", 0.5, 0, 0.5], ["Se", "2m", 0.2498, 0, 0.7358], ["Se", "2n", 0.2587, 0.5, 0.2704]], "relaxed_in": "r²SCAN+rVV10", "starting_structure": "a calculated one from the Alexandria database"}, "ground_state": {"method": "r²SCAN+rVV10", "program": "dft", "energy_above_hull_meV_per_atom": 56, "magnetic_order": "none"}, "run_times": {"this_property": ["r²SCAN+rVV10 single point with band energies, 2 runs (8 atoms, 48 k-points): 11 s (bands at 14 k-points) and 18 s (bands at 78 k-points) on 4 vCPUs (Intel Xeon).", "r²SCAN+rVV10 single point with band energies, 4 runs (8 atoms, 48 k-points): from 9 s (bands at 289 k-points) to 12 s (bands at 260 k-points) on 16 vCPUs (Intel Xeon), summing to 40 s.", "BoltzTraP2, band interpolation and Boltzmann transport (8 atoms, 3 bands, 601 irreducible k-points): 21 s on 4 vCPUs (AMD EPYC).", "Together these used 14 vCPU-minutes."]}}